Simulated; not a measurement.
{"formula": "Sr2P2S6·10H2O", "space_group": "P-1", "property": "refractive index and optical absorption", "method": {"name": "r²SCAN+rVV10 by independent particles, moved to HSE06's gap, without excitons, local fields, phonons or spin–orbit coupling", "program": "dft", "known_error": "In our tests on 54 crystals with direct gaps over 1.2 eV, it missed the refractive index measured below the gap by 3% on average, while Abbe numbers were about a quarter too high, and absorption near the edge was often only half the measured."}, "notes": ["Local fields would lower the index and the absorption most for light polarised perpendicular to its chains.", "Coordinates of k are in the reciprocal axes of the conventional cell.", "The remaining notes are on the crystal's structure and ground state.", "The gap in r²SCAN+rVV10 is typically 20 to 30% too narrow, by our tests."], "structure": {"cell": {"a": 8.24, "b": 9.047, "c": 12.604, "alpha": 91.49, "beta": 100.78, "gamma": 92.48}, "sites": [["Sr", "2i", 0.0056, -0.0012, 0.3249], ["Sr", "2i", 0.4734, 0.4865, 0.8187], ["H", "2i", 0.019, 0.7582, 0.4955], ["H", "2i", 0.0542, 0.2771, 0.1913], ["H", "2i", 0.0773, 0.2649, 0.8341], ["H", "2i", 0.1065, 0.3539, 0.7335], ["H", "2i", 0.097, 0.6032, 0.7174], ["H", "2i", 0.1642, 0.3181, 0.3028], ["H", "2i", 0.1714, 0.2174, 0.5344], ["H", "2i", 0.1597, 0.6196, 0.1493], ["H", "2i", 0.1877, 0.5395, 0.6298], ["H", "2i", 0.2149, 0.5888, 0.272], ["H", "2i", 0.2222, 0.5826, 0.9747], ["H", "2i", 0.2666, 0.4198, 0.9972], ["H", "2i", 0.29, 0.9591, 0.5615], ["H", "2i", 0.3391, 0.8588, 0.6577], ["H", "2i", 0.3804, 0.9047, 0.4014], ["H", "2i", 0.3708, 0.0763, 0.4108], ["H", "2i", 0.3709, 0.18, 0.1159], ["H", "2i", 0.3785, 0.1523, 0.8778], ["H", "2i", 0.4363, 0.8345, 0.1308], ["H", "2i", 0.529, 0.764, 0.9697], ["P", "2i", 0.1053, 0.9223, 0.0103], ["P", "2i", 0.4553, 0.6153, 0.4971], ["O", "2i", 0.0557, 0.274, 0.2692], ["O", "2i", 0.0627, 0.1656, 0.5103], ["O", "2i", 0.0923, 0.2535, 0.7592], ["O", "2i", 0.1798, 0.5315, 0.7064], ["O", "2i", 0.2306, 0.559, 0.1998], ["O", "2i", 0.2639, 0.9361, 0.6321], ["O", "2i", 0.3123, 0.9829, 0.4225], ["O", "2i", 0.312, 0.5141, 0.977], ["O", "2i", 0.428, 0.2679, 0.0939], ["O", "2i", 0.4728, 0.2246, 0.8852], ["S", "2i", 0.0027, 0.2868, 0.0008], ["S", "2i", 0.2057, 0.5888, 0.4579], ["S", "2i", 0.2316, 0.9469, 0.8901], ["S", "2i", 0.2392, 0.9728, 0.1597], ["S", "2i", 0.442, 0.2777, 0.6147], ["S", "2i", 0.4565, 0.2948, 0.3524]], "relaxed_in": "r²SCAN+rVV10", "starting_structure": "a measured one from the Crystallography Open Database"}, "values": {"refractive_index_at_long_wavelengths": 1.85, "electronic_permittivity": 3.43, "refractive_index_at_589_nm": 1.9, "refractive_index_at_589_nm_by_polarisation": {"at 26° from b": 1.86, "at 54° from c": 1.9, "at 36° from c": 1.93}, "birefringence_at_long_wavelengths": 0.066, "birefringence_at_589_nm": 0.07, "abbe_number": 27, "onset_of_direct_absorption_at_1_per_μm_eV": 4.71, "onset_above_band_gap_eV": 0.15, "onset_of_direct_absorption_at_10_per_μm_eV": 5.04, "direct_absorption_at_589_nm_per_μm": 0, "efficiency_of_an_ideal_solar_cell_0.5_μm_thick_by_direct_absorption_percent": 0.0}, "ground_state": {"method": "r²SCAN+rVV10", "program": "dft", "energy_above_hull_meV_per_atom": 25, "magnetic_order": "none"}, "notes_on_the_results": {"notes": ["Every transition is moved up by 0.80 eV, which makes the least direct gap 4.58 eV, as in HSE06. The band gap in HSE06 is 4.55 eV, and without phonons nothing is absorbed between the two.", "The transition across r²SCAN+rVV10's least direct gap, at the zone-boundary point k = (0.5, −0.5, 0), is weak: its Kane energy 2|p|²/m is 0.12 eV, as a mean over polarisations. That is summed over the 2 transitions within about 0.03 eV of the lowest. The first transition at that point whose mean Kane energy is 1 eV or more lies 1.01 eV higher.", "Some polarisation reaches 1 per μm at 4.67 eV, and at 4.94 eV all of them do, a spread of 0.26 eV. The first polarisation lies at 32° from b and the last at 3° from c, 80° apart.", "Up to 12 eV, the mean ε₂, smoothed by 0.1 eV, has peaks of 3.7 at 6.0 eV and 6.0 at 9.3 eV.", "The onsets share the error of HSE06's gap. In our tests on crystals other than halides to which it gave 4 to 6 eV, HSE06 missed 14 measured band gaps by 0.4 eV on average, nearly always too narrow, and 28 edges of absorption by as much, either way."]}, "run_times": {"this_property": ["HSE06 single point with band energies (80 atoms, 6 k-points, bands at 6 k-points): 35 s on 32 vCPUs (AMD EPYC).", "r²SCAN+rVV10 single point with independent-particle optics (80 atoms, 24 k-points, 12-point k-mesh for the optics, 376 bands, k·p interpolation between the k-points): 81 s on 16 vCPUs (AMD EPYC).", "r²SCAN+rVV10 single point with independent-particle optics (80 atoms, 24 k-points, 1 k-point for the optics, 147 empty bands): 53 s on 16 vCPUs (AMD EPYC).", "Together these used 54 vCPU-minutes."]}}